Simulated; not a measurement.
{"formula": "Ba2Au2In", "space_group": "P4/mbm", "property": "electric field gradients and quadrupole couplings", "method": {"name": "r²SCAN", "program": "dft", "known_error": "These runs use's own PAW data, which differ from the ground state's."}, "notes": ["The gradients are for atoms at rest. Vzz is the tensor's principal value of largest size. A coupling is the size of eQVzz/h, for the isotope's tabulated quadrupole moment Q (Stone, IAEA, INDC(NDS)-0833, 2021).", "Spin–orbit coupling is left out, which can move the gradients at and beside Au and In. In our tests it moved some heavy elements' by next to nothing, and Bi's in Bi₂Se₃ by over half."], "caution": "Some of these results are doubtful; see the notes after them.", "values": {"sites": {"Ba": {"Vzz_1e21_V_per_m2": -4.38, "asymmetry": 0.13, "isotope": "137Ba", "quadrupole_coupling_size_MHz": 25.0, "highest_NQR_line_MHz": 12.5}, "Au": {"Vzz_1e21_V_per_m2": 26.4, "asymmetry": 0.39, "Vzz_axis": "along c", "isotope": "197Au", "quadrupole_coupling_size_MHz": 349, "highest_NQR_line_MHz": 179}, "In": {"Vzz_1e21_V_per_m2": 1.9, "asymmetry": 0.0, "isotope": "115In", "quadrupole_coupling_size_MHz": 35.5, "highest_NQR_line_MHz": 5.92}}}, "structure": {"cell": {"a": 8.501, "c": 4.363}, "sites": [["Ba", "4g", 0.1788, 0.6788, 0], ["Au", "4h", 0.3785, 0.8785, 0.5], ["In", "2b", 0, 0, 0.5]], "relaxed_in": "r²SCAN", "starting_structure": "a calculated one from the Alexandria database"}, "ground_state": {"method": "r²SCAN", "program": "dft", "energy_above_hull_meV_per_atom": 46, "magnetic_order": "none"}, "notes_on_the_results": {"notes": ["By Löwdin's projections in the DFT code, Au's d orbitals hold 9.71 electrons, and dxy + dx²−y² − (dxz + dyz)/2 − dz² is +0.01, with z along the axis of Vzz. These counts move charge from anions to cations, so they compare only between sites with like neighbours, and to about 0.03 electron. A positive imbalance makes Vzz more positive, but uneven p orbitals, which aren't counted, often outweigh it.", "The gradient at Au is less sure than the known error says. Those of linear gold(I) were 11 to 38% too small, and those of square-planar gold(III) up to 1.9 mm/s off, most of all where the measured one is near zero.", "At Ba and In, a coarser mesh of k-points may change the gradient by up to a quarter, or by 0.04 × 10²¹ V/m² where it is small.", "The remaining notes are on the crystal's structure and ground state.", "Another structure of this formula, one from Alexandria in space group C2/c, lies 18 meV per atom below the crystal."]}, "run_times": {"this_property": ["r²SCAN single point with electric field gradients (10 atoms, 1,274 k-points): 1.9 min on 4 vCPUs (Intel Xeon).", "r²SCAN single point with electric field gradients on a coarser k-mesh as a check (10 atoms, 576 k-points): 53 s on 4 vCPUs (Intel Xeon).", "r²SCAN single point (10 atoms, 256 k-points): 42 s on 4 vCPUs (Intel Xeon).", "Together these used 14 vCPU-minutes."]}}